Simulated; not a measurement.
{"formula": "Zr4FePt", "space_group": "P4/mcc", "property": "plasma frequency and Fermi velocity", "method": {"name": "r²SCAN", "program": "The DFT code and BoltzTraP2 26.3.1", "known_error": "In our tests on 28 metals, its plasma frequencies missed the measured ones by 13% in the median and were mostly too high, most of all in the magnets Fe and FeSn, at 1.7 and 2.6 times the measured."}, "notes": ["BoltzTraP2 interpolated the bands from 1440 irreducible k-points. The sums over the Fermi surface are at 300 K, without spin–orbit coupling. The plasma frequency is Drude's, unscreened. All electrons are taken to have one mean free path λ, which isn't calculated. Correlations that make electrons heavier are left out.", "These are the figures of the magnetic order that is given, and can change much with that order.", "The remaining notes are on the crystal's structure and ground state.", "r²SCAN puts the magnetic metals Cr, Fe and Co too low in energy beside many of their compounds, so one that has been made can seem unstable, most of all where that element is among its competing phases.", "r²SCAN can give a metal moments that are too large, or that the real one lacks, and can choose the wrong order."], "caution": "The crystal's structure or ground state is in some doubt; see the notes after the results.", "values": {"plasma_frequency_eV": 2.44, "rms_fermi_velocity_1e5_m_per_s": 1.87, "resistivity_times_mean_free_path_1e-16_ohm_m2": 17.8, "lowest_plasma_frequency_eV": 2.38, "highest_plasma_frequency_eV": 2.46, "resistivity_times_mean_free_path_along_best_axis_1e-16_ohm_m2": 17.2, "resistivity_times_mean_free_path_along_worst_axis_1e-16_ohm_m2": 19.3, "spin_polarisation_of_current_percent": 14}, "structure": {"cell": {"a": 6.579, "c": 5.475}, "sites": [["Zr", "8m", 0.1597, 0.3277, 0], ["Fe", "2a", 0, 0, 0.25], ["Pt", "2c", 0.5, 0.5, 0.25]], "relaxed_in": "r²SCAN", "starting_structure": "a calculated one from the Alexandria database"}, "ground_state": {"method": "r²SCAN", "program": "dft", "energy_above_hull_meV_per_atom": 68, "magnetic_order": "ferromagnetic", "kind_of_order_is_decided_in_this_method": false}, "notes_on_the_results": {"notes": ["The plasma frequency is 2.46 eV in the ab plane and 2.38 along c, with a root mean square of 2.44.", "The resistivity times λ is 17.2 × 10⁻¹⁶ Ω m² in the ab plane and 19.3 along c, with a harmonic mean of 17.8.", "The mean plasma frequency is 1.84 eV for the majority spin and 1.60 eV for the minority spin, which add in squares. In these sums the two spins have 0.43 and 0.86 states per eV and atom, with root-mean-square velocities of 2.44 and 1.50 × 10⁵ m/s. With one relaxation time, the current's spin polarisation is 14%, in favour of the majority spin.", "The remaining notes are on the crystal's structure and ground state.", "The magnetic order is undecided, since the lowest states are too close to rank with confidence."]}, "run_times": {"this_property": ["r²SCAN single point with band energies, 12 runs (12 atoms, 360 k-points, spin-polarised): from 22 s (bands at 42 k-points) to 53 s (bands at 320 k-points) on 16 vCPUs (AMD EPYC), summing to 8.2 min.", "BoltzTraP2, band interpolation and Boltzmann transport, 5 runs (12 atoms): from 3 s (24 bands, 42 irreducible k-points) to 25 s (25 bands, 1,440 irreducible k-points) on 4 vCPUs (AMD EPYC), summing to 49 s.", "Together these used 2.2 vCPU-hours."]}}